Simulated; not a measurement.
{"formula": "GeTeBr", "space_group": "C2/m", "property": "spin–orbit splittings at the band edges", "method": {"name": "r²SCAN with spin–orbit coupling", "program": "dft", "known_error": "In our tests on 11 semiconductors with no atom heavier than tellurium, r²SCAN's split-off energies were typically 5% under the measured ones (in Carrier and Wei, arXiv:cond-mat/0403409), while its gaps are usually too narrow, and its spin splittings have had only one test against measurement (Sakano et al., arXiv:1205.3005)."}, "notes": ["The bands, and so the gap, were made self-consistent with spin–orbit coupling, with no atom moved.", "The crystal has an inversion, which with time reversal keeps every level twofold, so no band's spins are split.", "Coordinates of k are in the reciprocal axes of the conventional cell."], "caution": "The crystal's structure or ground state is in some doubt; see the notes after the results.", "values": {"r²SCAN_gap_without_the_coupling_eV": 0.95, "r²SCAN_gap_with_the_coupling_eV": 0.9, "valence_top_at": "near k = (0.08, 0.11, −0.46)", "conduction_bottom_at": "zone-boundary point k = (1, 0, −0.5)", "valence_spin_splitting_meV": 0, "valence_spin_splitting_coefficient_α_eV_Å": 0, "conduction_spin_splitting_meV": 0, "conduction_spin_splitting_coefficient_α_eV_Å": 0}, "structure": {"cell": {"a": 13.073, "b": 4.028, "c": 7.874, "beta": 114.5}, "sites": [["Ge", "4i", 0.1628, 0, 0.4221], ["Te", "4i", 0.4995, 0, 0.324], ["Br", "4i", 0.1691, 0, 0.1221]], "relaxed_in": "r²SCAN+rVV10", "starting_structure": "a calculated one from the Alexandria database"}, "ground_state": {"method": "r²SCAN+rVV10", "program": "dft", "energy_above_hull_meV_per_atom": 37, "magnetic_order": "none"}, "notes_on_the_results": {"notes": ["Without the coupling, neither edge is a threefold level that lies clear of the other bands, so no split-off energy is given.", "The remaining notes are on the crystal's structure and ground state.", "The crystal's relaxation began in space group P-1 with 6 atoms in the primitive cell, and ended within 0.03 Å of the higher symmetry of space group C2/m.", "At its size, the gap in r²SCAN+rVV10 is typically 20 to 40% too narrow, by our tests, and can be under half the real one."]}, "run_times": {"this_property": ["r²SCAN single point, 2 runs (6 atoms): 10 s (64 k-points) and 33 s (240 k-points) on 4 vCPUs (Intel Xeon).", "r²SCAN single point with band energies (6 atoms, 140 k-points, bands at 347 k-points): 7 s on 16 vCPUs (AMD EPYC).", "r²SCAN single point with band energies, 3 runs (6 atoms, 140 k-points): from 15 s (bands at 15 k-points) to 18 s (bands at 66 k-points) on 4 vCPUs (Intel Xeon), summing to 49 s.", "r²SCAN+SOC single point with band energies (6 atoms, 84 k-points, with a search for the band edges over many further k-points): 52 s on 16 vCPUs (Intel Xeon).", "Together these used 22 vCPU-minutes."]}}